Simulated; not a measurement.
{"formula": "Y5ZrN6", "space_group": "C2/m", "property": "orbital make-up of the electronic states", "method": {"name": "r²SCAN, with Löwdin's projections of the states", "program": "our DFT code", "known_error": "In our tests on 61 crystals, our DFT code and VASP agreed within 0.05 eV on a centre and 1 point on a share nine times in ten, but another choice of orbitals often changes a share by 10 to 60% of itself, and typically moves a centre by 0.1 eV, or by 0.3 for an early metal's d and 0.7 for a metal's p."}, "notes": ["Our DFT code projects the states on free atoms' orbitals, made orthogonal by Löwdin's method, and our own script averages over energy, so counts and shares are approximate.", "A shell's centre is the mean energy of the middle 80% of its filled states, over all its element's atoms, and its marks are the means around their 10% and 90% points. Its count includes its share of the bonds, so a formally empty shell has one too.", "What a shell has below the lowest energy that is counted, as in the 2s bands of N, O and F, is left out, so its count can be short.", "Energies are from the Fermi level, and states are counted down to −12 eV. A shell may have gaps between its marks, so its centre is a mean and needn't be a level. Weight in a distant band can pull a mark far out, and the centre too.", "Densities of states are of both spins, and are converged to about 5%, except beside narrow peaks and in dips. Those at the Fermi level are averaged over about 0.1 eV, so beside a steep edge they take in its tail.", "The rest of the states lies in shells that aren't named, such as most elements' outer s, or in no orbital, as between the atoms. Most metals' empty p shells aren't projected on, so their neighbours' counts and shares take in part of that weight.", "The d shell of Y is wide enough to take in part of the neighbours' states, so its weight in the filled states and at the Fermi level can be too high."], "values": {"filled_shells": {"Y 4d": {"electrons_per_atom": 1.5, "centre_eV": -3.6, "lower_mark_eV": -5.0, "upper_mark_eV": -1.7}, "Zr 4d": {"electrons_per_atom": 2.1, "centre_eV": -3.93, "lower_mark_eV": -5.0, "upper_mark_eV": -2.1}, "N 2p": {"electrons_per_atom": 4.2, "centre_eV": -3.58, "lower_mark_eV": -4.8, "upper_mark_eV": -2.5}}, "states_at_the_fermi_level_per_eV_per_atom": 0.13, "mean_states_per_eV_per_atom_in_ranges_from_the_fermi_level": {"−1.5 to 0 eV": 0.056, "−0.3 to 0 eV": 0.11, "0 to 0.3 eV": 0.15, "0 to 1.5 eV": 0.22}, "shares_at_the_fermi_level_percent": {"Y 4d": 64, "N 2p": 17, "Zr 4d": 17, "the rest": 2}, "states_at_the_fermi_level_per_eV_per_atom_of_its_element": {"Y 4d": 0.2, "Zr 4d": 0.26, "N 2p": 0.044}}, "structure": {"cell": {"a": 5.916, "b": 10.249, "c": 5.915, "beta": 109.47}, "sites": [["Y", "2a", 0, 0, 0], ["Y", "4g", 0, 0.3339, 0], ["Y", "4h", 0, 0.1667, 0.5], ["Zr", "2d", 0, 0.5, 0.5], ["N", "4i", 0.261, 0, 0.7422], ["N", "8j", 0.2404, 0.3402, 0.7417]], "relaxed_in": "r²SCAN", "starting_structure": "a calculated one from the Alexandria database"}, "ground_state": {"method": "r²SCAN", "program": "our DFT code", "energy_above_hull_meV_per_atom": 0, "magnetic_order": "none"}, "notes_on_the_results": {"notes": ["Within 1.5 eV of the Fermi level the density of states, per eV and atom and averaged over about 0.1 eV, is highest (0.33) at the upper end of that range. Unaveraged, it is under 0.002, as in a gap or a very light band, from about −1.74 to −1.24 eV.", "The remaining notes are on the crystal's structure and ground state.", "The ground state's Fermi level lies about 1.3 eV above a gap of about 0.4 eV, with 1 electron between them for every 12 atoms."]}, "run_times": {"this_property": ["Our DFT code, r²SCAN single point with density of states (12 atoms, 7×7×7 k-mesh, 2,352-point k-mesh for the density of states): 44 s on 16 vCPUs (AMD EPYC)."]}}